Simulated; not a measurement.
{"series": "A molecule breaks one of a surface atom's bonds (the proton's relay: none; the surface: Si(111), with one Br on each top Si atom; the site: 1; the bond: to *Si (a back bond); the atom's end groups: Br; the atom's bonds to the solid: 3)", "what_changes": "the etchant", "about": "These values are gathered from the members' own records, and the series may have further members that aren't given here. A pair of members is compared in the methods that have both. The methods disagree on it if two put it in opposite orders, each by more than any stated margin, and it's otherwise too close to tell if one is within that margin. Signs are counted likewise. A percentage is null where the mean size is within the margin. Agreement between methods doesn't show that they're right.", "quantities": [{"quantity": "the barrier from the lowest earlier minimum on the surface to the saddle, in eV", "methods_and_checks": [{"for": ["F₂", "HCl", "HF"], "about": "Plane-wave PAW DFT on slabs in VASP 6.6.1, with no zero-point terms. A learned potential proposed the structures, r²SCAN+rVV10 converged them, and any other method is a single point on those. Where 17 saddles from the same search were set against experiments, mostly for small molecules on silicon and metals, r²SCAN+rVV10's energy from the gas was off by 0.38 eV on average (70% of their mean size), and too low in 16. Against seven measured activation energies of eliminations from silanes, halodisilanes and germanes in the gas, r²SCAN+rVV10 with zero-point terms was off by 0.18 eV on average (8%), and missed our mark on the changes between like reactions (0.28 eV off, or about 100% of their mean size). On those molecules ωB97M-V (7%) and CCSD(T) (5%) met our marks. The highest step of one atom's removal didn't predict the measured activation energies of eight whole etches of Si and SiO₂, and missed our mark. Three of those, all by halogens or their atoms, had a stage for which no path to a stable product was found, and the other five were off by 0.8 eV on average (about 80%). These checks, and any counts of repeated searches, are from calculations in our DFT code, another code. The quickest 26 of 28 steps that were searched afresh in both codes had the same sort of outcome, though in one a search found only a part of the path. Their r²SCAN+rVV10 barriers and other energies differed by a mean 0.018 eV (under 2%), and by at most 0.05 eV but for two reaction energies (0.13 and 0.28 eV), whose searches probably found different products. The other 2 weren't compared. RPBE has no dispersion term, so can put a state that dispersion binds, as it does a large adsorbed molecule, far too high. The methods' agreement is therefore also counted without it."}, {"for": ["H₂O"], "about": "Plane-wave PAW DFT on slabs in VASP 6.6.1, with no zero-point terms. A learned potential proposed the structures, r²SCAN+rVV10 converged them, and any other method is a single point on those. Where 17 saddles from the same search were set against experiments, mostly for small molecules on silicon and metals, r²SCAN+rVV10's energy from the gas was off by 0.38 eV on average (70% of their mean size), and too low in 16. Against seven measured activation energies of eliminations from silanes, halodisilanes and germanes in the gas, r²SCAN+rVV10 with zero-point terms was off by 0.18 eV on average (8%), and missed our mark on the changes between like reactions (0.28 eV off, or about 100% of their mean size). On those molecules ωB97M-V (7%) and CCSD(T) (5%) met our marks. The highest step of one atom's removal didn't predict the measured activation energies of eight whole etches of Si and SiO₂, and missed our mark. Three of those, all by halogens or their atoms, had a stage for which no path to a stable product was found, and the other five were off by 0.8 eV on average (about 80%). These checks, and any counts of repeated searches, are from calculations in our DFT code, another code. The quickest 26 of 28 steps that were searched afresh in both codes had the same sort of outcome, though in one a search found only a part of the path. Their r²SCAN+rVV10 barriers and other energies differed by a mean 0.018 eV (under 2%), and by at most 0.05 eV but for two reaction energies (0.13 and 0.28 eV), whose searches probably found different products. The other 2 weren't compared. RPBE has no dispersion term, so can put a state that dispersion binds, as it does a large adsorbed molecule, far too high. The methods' agreement is therefore also counted without it. A value “on a cluster” is a hybrid's on the slab, corrected to the named method on a cluster that is cut from it, and so isn't independent of that hybrid's."}], "members": [{"member": "F₂", "note": "No path was found. A search for the etchant's first reaction there has a record of its own. In the surface after the step F74 lies 2.0 Å under Si46, where it may not get directly from the gas."}, {"member": "HCl", "r²SCAN+rVV10": 3.73, "HSE06-D3(BJ)": 3.7, "rev-vdW-DF2": 3.42, "RPBE": 4.23}, {"member": "HF", "note": "Its own record lists a doubt. The path's end has H74 on the far side of Si45 from the bond that parted.", "r²SCAN+rVV10": 2.62, "HSE06-D3(BJ)": 2.83, "rev-vdW-DF2": 2.49, "RPBE": 2.95}, {"member": "H₂O", "note": "Its own record lists a doubt. It counts from an adsorbed form off the path, and 1.73 eV of it in r²SCAN+rVV10 is only the rise from there to the path's start.", "r²SCAN+rVV10": 2.77, "CCSD(T) on a cluster": 3.05, "HSE06-D3(BJ)": 2.91, "rev-vdW-DF2": 2.67, "RPBE": 3.23, "ωB97M-V on a cluster": 2.92}], "agreement": {"margin": 0.03, "all methods but RPBE and CCSD(T) on a cluster and ωB97M-V on a cluster": {"on_each_member's_sign": {"agree": 3, "disagree": 0}, "on_each_pair's_order": {"agree": 3, "disagree": 0}}, "all methods": {"on_each_member's_sign": {"agree": 3, "disagree": 0}, "on_each_pair's_order": {"agree": 3, "disagree": 0}}, "HSE06-D3(BJ) against r²SCAN+rVV10": {"on_each_member's_sign": {"agree": 3, "disagree": 0}, "on_each_pair's_order": {"agree": 3, "disagree": 0}, "mean_difference": 0.107, "mean_absolute_difference_as_percent_of_the_mean_size": 4.2, "mean_absolute_difference_in_changes_between_members_as_percent_of_their_mean_size": 21.6}, "rev-vdW-DF2 against r²SCAN+rVV10": {"on_each_member's_sign": {"agree": 3, "disagree": 0}, "on_each_pair's_order": {"agree": 3, "disagree": 0}, "mean_difference": -0.18, "mean_absolute_difference_as_percent_of_the_mean_size": 5.9, "mean_absolute_difference_in_changes_between_members_as_percent_of_their_mean_size": 18.9}, "RPBE against r²SCAN+rVV10": {"on_each_member's_sign": {"agree": 3, "disagree": 0}, "on_each_pair's_order": {"agree": 3, "disagree": 0}, "mean_difference": 0.43, "mean_absolute_difference_as_percent_of_the_mean_size": 14.1, "mean_absolute_difference_in_changes_between_members_as_percent_of_their_mean_size": 15.3}}}, {"quantity": "the largest rise on the whole way from the reactants to the products, any desorption included, in eV", "methods_and_checks": [{"for": ["F₂", "HCl", "HF"], "about": "Plane-wave PAW DFT on slabs in VASP 6.6.1, with no zero-point terms. A learned potential proposed the structures, r²SCAN+rVV10 converged them, and any other method is a single point on those. Where 17 saddles from the same search were set against experiments, mostly for small molecules on silicon and metals, r²SCAN+rVV10's energy from the gas was off by 0.38 eV on average (70% of their mean size), and too low in 16. Against seven measured activation energies of eliminations from silanes, halodisilanes and germanes in the gas, r²SCAN+rVV10 with zero-point terms was off by 0.18 eV on average (8%), and missed our mark on the changes between like reactions (0.28 eV off, or about 100% of their mean size). On those molecules ωB97M-V (7%) and CCSD(T) (5%) met our marks. The highest step of one atom's removal didn't predict the measured activation energies of eight whole etches of Si and SiO₂, and missed our mark. Three of those, all by halogens or their atoms, had a stage for which no path to a stable product was found, and the other five were off by 0.8 eV on average (about 80%). These checks, and any counts of repeated searches, are from calculations in our DFT code, another code. The quickest 26 of 28 steps that were searched afresh in both codes had the same sort of outcome, though in one a search found only a part of the path. Their r²SCAN+rVV10 barriers and other energies differed by a mean 0.018 eV (under 2%), and by at most 0.05 eV but for two reaction energies (0.13 and 0.28 eV), whose searches probably found different products. The other 2 weren't compared. RPBE has no dispersion term, so can put a state that dispersion binds, as it does a large adsorbed molecule, far too high. The methods' agreement is therefore also counted without it."}, {"for": ["H₂O"], "about": "Plane-wave PAW DFT on slabs in VASP 6.6.1, with no zero-point terms. A learned potential proposed the structures, r²SCAN+rVV10 converged them, and any other method is a single point on those. Where 17 saddles from the same search were set against experiments, mostly for small molecules on silicon and metals, r²SCAN+rVV10's energy from the gas was off by 0.38 eV on average (70% of their mean size), and too low in 16. Against seven measured activation energies of eliminations from silanes, halodisilanes and germanes in the gas, r²SCAN+rVV10 with zero-point terms was off by 0.18 eV on average (8%), and missed our mark on the changes between like reactions (0.28 eV off, or about 100% of their mean size). On those molecules ωB97M-V (7%) and CCSD(T) (5%) met our marks. The highest step of one atom's removal didn't predict the measured activation energies of eight whole etches of Si and SiO₂, and missed our mark. Three of those, all by halogens or their atoms, had a stage for which no path to a stable product was found, and the other five were off by 0.8 eV on average (about 80%). These checks, and any counts of repeated searches, are from calculations in our DFT code, another code. The quickest 26 of 28 steps that were searched afresh in both codes had the same sort of outcome, though in one a search found only a part of the path. Their r²SCAN+rVV10 barriers and other energies differed by a mean 0.018 eV (under 2%), and by at most 0.05 eV but for two reaction energies (0.13 and 0.28 eV), whose searches probably found different products. The other 2 weren't compared. RPBE has no dispersion term, so can put a state that dispersion binds, as it does a large adsorbed molecule, far too high. The methods' agreement is therefore also counted without it. A value “on a cluster” is a hybrid's on the slab, corrected to the named method on a cluster that is cut from it, and so isn't independent of that hybrid's."}], "members": [{"member": "F₂", "note": "No path was found. A search for the etchant's first reaction there has a record of its own. In the surface after the step F74 lies 2.0 Å under Si46, where it may not get directly from the gas."}, {"member": "HCl", "r²SCAN+rVV10": 3.73, "HSE06-D3(BJ)": 3.7, "rev-vdW-DF2": 3.42, "RPBE": 4.27}, {"member": "HF", "note": "Its own record lists a doubt. The path's end has H74 on the far side of Si45 from the bond that parted.", "r²SCAN+rVV10": 2.62, "HSE06-D3(BJ)": 2.83, "rev-vdW-DF2": 2.49, "RPBE": 2.95}, {"member": "H₂O", "note": "Its own record lists a doubt. It counts from an adsorbed form off the path, and 1.73 eV of it in r²SCAN+rVV10 is only the rise from there to the path's start.", "r²SCAN+rVV10": 2.77, "CCSD(T) on a cluster": 3.05, "HSE06-D3(BJ)": 2.91, "rev-vdW-DF2": 2.67, "RPBE": 3.26, "ωB97M-V on a cluster": 2.92}], "agreement": {"margin": 0.03, "all methods but RPBE and CCSD(T) on a cluster and ωB97M-V on a cluster": {"on_each_member's_sign": {"agree": 3, "disagree": 0}, "on_each_pair's_order": {"agree": 3, "disagree": 0}}, "all methods": {"on_each_member's_sign": {"agree": 3, "disagree": 0}, "on_each_pair's_order": {"agree": 3, "disagree": 0}}, "HSE06-D3(BJ) against r²SCAN+rVV10": {"on_each_member's_sign": {"agree": 3, "disagree": 0}, "on_each_pair's_order": {"agree": 3, "disagree": 0}, "mean_difference": 0.107, "mean_absolute_difference_as_percent_of_the_mean_size": 4.2, "mean_absolute_difference_in_changes_between_members_as_percent_of_their_mean_size": 21.6}, "rev-vdW-DF2 against r²SCAN+rVV10": {"on_each_member's_sign": {"agree": 3, "disagree": 0}, "on_each_pair's_order": {"agree": 3, "disagree": 0}, "mean_difference": -0.18, "mean_absolute_difference_as_percent_of_the_mean_size": 5.9, "mean_absolute_difference_in_changes_between_members_as_percent_of_their_mean_size": 18.9}, "RPBE against r²SCAN+rVV10": {"on_each_member's_sign": {"agree": 3, "disagree": 0}, "on_each_pair's_order": {"agree": 3, "disagree": 0}, "mean_difference": 0.453, "mean_absolute_difference_as_percent_of_the_mean_size": 14.9, "mean_absolute_difference_in_changes_between_members_as_percent_of_their_mean_size": 18.9}}}, {"quantity": "the saddle's energy from the gas, in eV", "methods_and_checks": [{"for": ["F₂", "HCl", "HF"], "about": "Plane-wave PAW DFT on slabs in VASP 6.6.1, with no zero-point terms. A learned potential proposed the structures, r²SCAN+rVV10 converged them, and any other method is a single point on those. Where 17 saddles from the same search were set against experiments, mostly for small molecules on silicon and metals, r²SCAN+rVV10's energy from the gas was off by 0.38 eV on average (70% of their mean size), and too low in 16. Against seven measured activation energies of eliminations from silanes, halodisilanes and germanes in the gas, r²SCAN+rVV10 with zero-point terms was off by 0.18 eV on average (8%), and missed our mark on the changes between like reactions (0.28 eV off, or about 100% of their mean size). On those molecules ωB97M-V (7%) and CCSD(T) (5%) met our marks. The highest step of one atom's removal didn't predict the measured activation energies of eight whole etches of Si and SiO₂, and missed our mark. Three of those, all by halogens or their atoms, had a stage for which no path to a stable product was found, and the other five were off by 0.8 eV on average (about 80%). These checks, and any counts of repeated searches, are from calculations in our DFT code, another code. The quickest 26 of 28 steps that were searched afresh in both codes had the same sort of outcome, though in one a search found only a part of the path. Their r²SCAN+rVV10 barriers and other energies differed by a mean 0.018 eV (under 2%), and by at most 0.05 eV but for two reaction energies (0.13 and 0.28 eV), whose searches probably found different products. The other 2 weren't compared. RPBE has no dispersion term, so can put a state that dispersion binds, as it does a large adsorbed molecule, far too high. The methods' agreement is therefore also counted without it."}, {"for": ["H₂O"], "about": "Plane-wave PAW DFT on slabs in VASP 6.6.1, with no zero-point terms. A learned potential proposed the structures, r²SCAN+rVV10 converged them, and any other method is a single point on those. Where 17 saddles from the same search were set against experiments, mostly for small molecules on silicon and metals, r²SCAN+rVV10's energy from the gas was off by 0.38 eV on average (70% of their mean size), and too low in 16. Against seven measured activation energies of eliminations from silanes, halodisilanes and germanes in the gas, r²SCAN+rVV10 with zero-point terms was off by 0.18 eV on average (8%), and missed our mark on the changes between like reactions (0.28 eV off, or about 100% of their mean size). On those molecules ωB97M-V (7%) and CCSD(T) (5%) met our marks. The highest step of one atom's removal didn't predict the measured activation energies of eight whole etches of Si and SiO₂, and missed our mark. Three of those, all by halogens or their atoms, had a stage for which no path to a stable product was found, and the other five were off by 0.8 eV on average (about 80%). These checks, and any counts of repeated searches, are from calculations in our DFT code, another code. The quickest 26 of 28 steps that were searched afresh in both codes had the same sort of outcome, though in one a search found only a part of the path. Their r²SCAN+rVV10 barriers and other energies differed by a mean 0.018 eV (under 2%), and by at most 0.05 eV but for two reaction energies (0.13 and 0.28 eV), whose searches probably found different products. The other 2 weren't compared. RPBE has no dispersion term, so can put a state that dispersion binds, as it does a large adsorbed molecule, far too high. The methods' agreement is therefore also counted without it. A value “on a cluster” is a hybrid's on the slab, corrected to the named method on a cluster that is cut from it, and so isn't independent of that hybrid's."}], "members": [{"member": "F₂", "note": "No path was found. A search for the etchant's first reaction there has a record of its own. In the surface after the step F74 lies 2.0 Å under Si46, where it may not get directly from the gas."}, {"member": "HCl", "r²SCAN+rVV10": 3.55, "HSE06-D3(BJ)": 3.51, "rev-vdW-DF2": 3.24, "RPBE": 4.27}, {"member": "HF", "note": "Its own record lists a doubt. The path's end has H74 on the far side of Si45 from the bond that parted.", "r²SCAN+rVV10": 2.41, "HSE06-D3(BJ)": 2.67, "rev-vdW-DF2": 2.32, "RPBE": 2.95}, {"member": "H₂O", "note": "Its own record lists a doubt.", "r²SCAN+rVV10": 2.6, "CCSD(T) on a cluster": 2.92, "HSE06-D3(BJ)": 2.76, "rev-vdW-DF2": 2.52, "RPBE": 3.26, "ωB97M-V on a cluster": 2.79}], "agreement": {"margin": 0.03, "all methods but RPBE and CCSD(T) on a cluster and ωB97M-V on a cluster": {"on_each_member's_sign": {"agree": 3, "disagree": 0}, "on_each_pair's_order": {"agree": 3, "disagree": 0}}, "all methods": {"on_each_member's_sign": {"agree": 3, "disagree": 0}, "on_each_pair's_order": {"agree": 3, "disagree": 0}}, "HSE06-D3(BJ) against r²SCAN+rVV10": {"on_each_member's_sign": {"agree": 3, "disagree": 0}, "on_each_pair's_order": {"agree": 3, "disagree": 0}, "mean_difference": 0.127, "mean_absolute_difference_as_percent_of_the_mean_size": 5.4, "mean_absolute_difference_in_changes_between_members_as_percent_of_their_mean_size": 26.3}, "rev-vdW-DF2 against r²SCAN+rVV10": {"on_each_member's_sign": {"agree": 3, "disagree": 0}, "on_each_pair's_order": {"agree": 3, "disagree": 0}, "mean_difference": -0.16, "mean_absolute_difference_as_percent_of_the_mean_size": 5.6, "mean_absolute_difference_in_changes_between_members_as_percent_of_their_mean_size": 20.2}, "RPBE against r²SCAN+rVV10": {"on_each_member's_sign": {"agree": 3, "disagree": 0}, "on_each_pair's_order": {"agree": 3, "disagree": 0}, "mean_difference": 0.64, "mean_absolute_difference_as_percent_of_the_mean_size": 22.4, "mean_absolute_difference_in_changes_between_members_as_percent_of_their_mean_size": 15.8}}}, {"quantity": "the adsorption energy, in eV", "methods_and_checks": [{"for": ["F₂", "HCl", "HF"], "about": "Plane-wave PAW DFT on slabs in VASP 6.6.1, with no zero-point terms. A learned potential proposed the structures, r²SCAN+rVV10 converged them, and any other method is a single point on those. Where 17 saddles from the same search were set against experiments, mostly for small molecules on silicon and metals, r²SCAN+rVV10's energy from the gas was off by 0.38 eV on average (70% of their mean size), and too low in 16. Against seven measured activation energies of eliminations from silanes, halodisilanes and germanes in the gas, r²SCAN+rVV10 with zero-point terms was off by 0.18 eV on average (8%), and missed our mark on the changes between like reactions (0.28 eV off, or about 100% of their mean size). On those molecules ωB97M-V (7%) and CCSD(T) (5%) met our marks. The highest step of one atom's removal didn't predict the measured activation energies of eight whole etches of Si and SiO₂, and missed our mark. Three of those, all by halogens or their atoms, had a stage for which no path to a stable product was found, and the other five were off by 0.8 eV on average (about 80%). These checks, and any counts of repeated searches, are from calculations in our DFT code, another code. The quickest 26 of 28 steps that were searched afresh in both codes had the same sort of outcome, though in one a search found only a part of the path. Their r²SCAN+rVV10 barriers and other energies differed by a mean 0.018 eV (under 2%), and by at most 0.05 eV but for two reaction energies (0.13 and 0.28 eV), whose searches probably found different products. The other 2 weren't compared. RPBE has no dispersion term, so can put a state that dispersion binds, as it does a large adsorbed molecule, far too high. The methods' agreement is therefore also counted without it."}, {"for": ["H₂O"], "about": "Plane-wave PAW DFT on slabs in VASP 6.6.1, with no zero-point terms. A learned potential proposed the structures, r²SCAN+rVV10 converged them, and any other method is a single point on those. Where 17 saddles from the same search were set against experiments, mostly for small molecules on silicon and metals, r²SCAN+rVV10's energy from the gas was off by 0.38 eV on average (70% of their mean size), and too low in 16. Against seven measured activation energies of eliminations from silanes, halodisilanes and germanes in the gas, r²SCAN+rVV10 with zero-point terms was off by 0.18 eV on average (8%), and missed our mark on the changes between like reactions (0.28 eV off, or about 100% of their mean size). On those molecules ωB97M-V (7%) and CCSD(T) (5%) met our marks. The highest step of one atom's removal didn't predict the measured activation energies of eight whole etches of Si and SiO₂, and missed our mark. Three of those, all by halogens or their atoms, had a stage for which no path to a stable product was found, and the other five were off by 0.8 eV on average (about 80%). These checks, and any counts of repeated searches, are from calculations in our DFT code, another code. The quickest 26 of 28 steps that were searched afresh in both codes had the same sort of outcome, though in one a search found only a part of the path. Their r²SCAN+rVV10 barriers and other energies differed by a mean 0.018 eV (under 2%), and by at most 0.05 eV but for two reaction energies (0.13 and 0.28 eV), whose searches probably found different products. The other 2 weren't compared. RPBE has no dispersion term, so can put a state that dispersion binds, as it does a large adsorbed molecule, far too high. The methods' agreement is therefore also counted without it. A value “on a cluster” is a hybrid's on the slab, corrected to the named method on a cluster that is cut from it, and so isn't independent of that hybrid's."}], "members": [{"member": "F₂", "note": "Its own record lists a doubt. A search for the etchant's first reaction there has a record of its own. In the surface after the step F74 lies 2.0 Å under Si46, where it may not get directly from the gas.", "r²SCAN+rVV10": -0.15, "HSE06-D3(BJ)": 0.03, "rev-vdW-DF2": -0.2, "RPBE": 0.0}, {"member": "HCl", "r²SCAN+rVV10": -0.19, "HSE06-D3(BJ)": -0.19, "rev-vdW-DF2": -0.18, "RPBE": 0.04}, {"member": "HF", "note": "Its own record lists a doubt. The path's end has H74 on the far side of Si45 from the bond that parted.", "r²SCAN+rVV10": -0.21, "HSE06-D3(BJ)": -0.17, "rev-vdW-DF2": -0.17, "RPBE": -0.01}, {"member": "H₂O", "note": "Its own record lists a doubt.", "r²SCAN+rVV10": -0.17, "CCSD(T) on a cluster": -0.13, "HSE06-D3(BJ)": -0.15, "rev-vdW-DF2": -0.15, "RPBE": 0.03, "ωB97M-V on a cluster": -0.14}], "agreement": {"margin": 0.03, "all methods but RPBE and CCSD(T) on a cluster and ωB97M-V on a cluster": {"on_each_member's_sign": {"agree": 3, "disagree": 0, "too_close_to_tell": 1}, "on_each_pair's_order": {"agree": 0, "disagree": 1, "too_close_to_tell": 5}}, "all methods": {"on_each_member's_sign": {"agree": 0, "disagree": 1, "too_close_to_tell": 3}, "on_each_pair's_order": {"agree": 0, "disagree": 2, "too_close_to_tell": 4}}, "HSE06-D3(BJ) against r²SCAN+rVV10": {"on_each_member's_sign": {"agree": 3, "disagree": 0, "too_close_to_tell": 1}, "on_each_pair's_order": {"agree": 2, "disagree": 0, "too_close_to_tell": 4}, "mean_difference": 0.06, "mean_absolute_difference_as_percent_of_the_mean_size": 33.3, "mean_absolute_difference_in_changes_between_members_as_percent_of_their_mean_size": 280.0}, "rev-vdW-DF2 against r²SCAN+rVV10": {"on_each_member's_sign": {"agree": 4, "disagree": 0}, "on_each_pair's_order": {"agree": 0, "disagree": 0, "too_close_to_tell": 6}, "mean_difference": 0.005, "mean_absolute_difference_as_percent_of_the_mean_size": 16.7, "mean_absolute_difference_in_changes_between_members_as_percent_of_their_mean_size": 140.0}, "RPBE against r²SCAN+rVV10": {"on_each_member's_sign": {"agree": 0, "disagree": 1, "too_close_to_tell": 3}, "on_each_pair's_order": {"agree": 1, "disagree": 1, "too_close_to_tell": 4}, "mean_difference": 0.195, "mean_absolute_difference_as_percent_of_the_mean_size": 108.3, "mean_absolute_difference_in_changes_between_members_as_percent_of_their_mean_size": 120.0}}}, {"quantity": "the reaction energy, in eV", "methods_and_checks": [{"for": ["F₂", "HCl", "HF"], "about": "Plane-wave PAW DFT on slabs in VASP 6.6.1, with no zero-point terms. A learned potential proposed the structures, r²SCAN+rVV10 converged them, and any other method is a single point on those. Where 17 saddles from the same search were set against experiments, mostly for small molecules on silicon and metals, r²SCAN+rVV10's energy from the gas was off by 0.38 eV on average (70% of their mean size), and too low in 16. Against seven measured activation energies of eliminations from silanes, halodisilanes and germanes in the gas, r²SCAN+rVV10 with zero-point terms was off by 0.18 eV on average (8%), and missed our mark on the changes between like reactions (0.28 eV off, or about 100% of their mean size). On those molecules ωB97M-V (7%) and CCSD(T) (5%) met our marks. The highest step of one atom's removal didn't predict the measured activation energies of eight whole etches of Si and SiO₂, and missed our mark. Three of those, all by halogens or their atoms, had a stage for which no path to a stable product was found, and the other five were off by 0.8 eV on average (about 80%). These checks, and any counts of repeated searches, are from calculations in our DFT code, another code. The quickest 26 of 28 steps that were searched afresh in both codes had the same sort of outcome, though in one a search found only a part of the path. Their r²SCAN+rVV10 barriers and other energies differed by a mean 0.018 eV (under 2%), and by at most 0.05 eV but for two reaction energies (0.13 and 0.28 eV), whose searches probably found different products. The other 2 weren't compared. RPBE has no dispersion term, so can put a state that dispersion binds, as it does a large adsorbed molecule, far too high. The methods' agreement is therefore also counted without it."}, {"for": ["H₂O"], "about": "Plane-wave PAW DFT on slabs in VASP 6.6.1, with no zero-point terms. A learned potential proposed the structures, r²SCAN+rVV10 converged them, and any other method is a single point on those. Where 17 saddles from the same search were set against experiments, mostly for small molecules on silicon and metals, r²SCAN+rVV10's energy from the gas was off by 0.38 eV on average (70% of their mean size), and too low in 16. Against seven measured activation energies of eliminations from silanes, halodisilanes and germanes in the gas, r²SCAN+rVV10 with zero-point terms was off by 0.18 eV on average (8%), and missed our mark on the changes between like reactions (0.28 eV off, or about 100% of their mean size). On those molecules ωB97M-V (7%) and CCSD(T) (5%) met our marks. The highest step of one atom's removal didn't predict the measured activation energies of eight whole etches of Si and SiO₂, and missed our mark. Three of those, all by halogens or their atoms, had a stage for which no path to a stable product was found, and the other five were off by 0.8 eV on average (about 80%). These checks, and any counts of repeated searches, are from calculations in our DFT code, another code. The quickest 26 of 28 steps that were searched afresh in both codes had the same sort of outcome, though in one a search found only a part of the path. Their r²SCAN+rVV10 barriers and other energies differed by a mean 0.018 eV (under 2%), and by at most 0.05 eV but for two reaction energies (0.13 and 0.28 eV), whose searches probably found different products. The other 2 weren't compared. RPBE has no dispersion term, so can put a state that dispersion binds, as it does a large adsorbed molecule, far too high. The methods' agreement is therefore also counted without it. A value “on a cluster” is a hybrid's on the slab, corrected to the named method on a cluster that is cut from it, and so isn't independent of that hybrid's."}], "members": [{"member": "F₂", "note": "Its own record lists a doubt. A search for the etchant's first reaction there has a record of its own. In the surface after the step F74 lies 2.0 Å under Si46, where it may not get directly from the gas.", "r²SCAN+rVV10": -5.83, "HSE06-D3(BJ)": -5.48, "rev-vdW-DF2": -5.51, "RPBE": -4.6}, {"member": "HCl", "r²SCAN+rVV10": 2.01, "HSE06-D3(BJ)": 1.93, "rev-vdW-DF2": 1.87, "RPBE": 2.82}, {"member": "HF", "note": "Its own record lists a doubt. It's to the lowest product found, which is at another bond or site than the path. The path's own is +0.83 eV in r²SCAN+rVV10.", "r²SCAN+rVV10": 0.56, "HSE06-D3(BJ)": 0.78, "rev-vdW-DF2": 0.6, "RPBE": 1.19}, {"member": "H₂O", "note": "Its own record lists a doubt.", "r²SCAN+rVV10": 0.73, "CCSD(T) on a cluster": 0.83, "HSE06-D3(BJ)": 0.85, "rev-vdW-DF2": 0.75, "RPBE": 1.52, "ωB97M-V on a cluster": 0.68}], "agreement": {"margin": 0.03, "all methods but RPBE and CCSD(T) on a cluster and ωB97M-V on a cluster": {"on_each_member's_sign": {"agree": 4, "disagree": 0}, "on_each_pair's_order": {"agree": 6, "disagree": 0}}, "all methods": {"on_each_member's_sign": {"agree": 4, "disagree": 0}, "on_each_pair's_order": {"agree": 6, "disagree": 0}}, "HSE06-D3(BJ) against r²SCAN+rVV10": {"on_each_member's_sign": {"agree": 4, "disagree": 0}, "on_each_pair's_order": {"agree": 6, "disagree": 0}, "mean_difference": 0.152, "mean_absolute_difference_as_percent_of_the_mean_size": 8.4, "mean_absolute_difference_in_changes_between_members_as_percent_of_their_mean_size": 5.9}, "rev-vdW-DF2 against r²SCAN+rVV10": {"on_each_member's_sign": {"agree": 4, "disagree": 0}, "on_each_pair's_order": {"agree": 6, "disagree": 0}, "mean_difference": 0.06, "mean_absolute_difference_as_percent_of_the_mean_size": 5.7, "mean_absolute_difference_in_changes_between_members_as_percent_of_their_mean_size": 5.9}, "RPBE against r²SCAN+rVV10": {"on_each_member's_sign": {"agree": 4, "disagree": 0}, "on_each_pair's_order": {"agree": 6, "disagree": 0}, "mean_difference": 0.865, "mean_absolute_difference_as_percent_of_the_mean_size": 37.9, "mean_absolute_difference_in_changes_between_members_as_percent_of_their_mean_size": 7.7}}}]}